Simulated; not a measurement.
{"formula": "Ba14SrPt", "space_group": "Amm2", "property": "magnetic ground state among collinear orders", "method": {"name": "r²SCAN", "program": "dft", "known_error": "On metals with no moment on V to Ni or in an f shell in our tests, it told rightly whether a magnet has a net moment or is an antiferromagnet in 4 of 7, gave moments to 7 of 18 that have no magnetic order, and made weak magnets' moments several times too large. Its competing phases and elements may have used any of our builds. Put on one zero, their energies agreed within 0.13 meV per atom in nine of ten, but about one magnetic run in fifty ended in another state."}, "notes": ["The moments are spins alone, and a site's is that within a sphere whose radius is about 0.4 of its atom's shortest bond.", "A label such as Ba1 counts that element's sites, in the structure's order.", "The values with spin–orbit coupling rest on a further run, with no atom moved and the spins started along c. All the others leave it out.", "The polarisation is averaged over about 0.1 eV.", "r²SCAN can give a metal moments that are too large, or that the real one lacks, and can choose the wrong order."], "caution": "Some of these results are doubtful; see the notes after them.", "structure": {"cell": {"a": 12.116, "b": 11.086, "c": 14.506}, "sites": [["Ba", "2a", 0, 0, 0], ["Ba", "2a", 0, 0, 0.4688], ["Ba", "4c", 0.2334, 0, 0.2352], ["Ba", "4c", 0.2846, 0, 0.8031], ["Ba", "4d", 0, 0.2133, 0.7324], ["Ba", "4e", 0.5, 0.236, 0.274], ["Ba", "8f", 0.3165, 0.1793, 0.5343], ["Sr", "2b", 0.5, 0, 0.032], ["Pt", "2b", 0.5, 0, 0.6642]], "relaxed_in": "r²SCAN", "starting_structure": "a calculated one from the Alexandria database"}, "values": {"magnetic_order": "ferrimagnetic", "kind_of_order_is_decided_in_this_method": false, "net_moment_μB_per_formula_unit": 0.35, "magnetisation_T": 0.004, "site_moments_μB": {"Ba1": [0.14, -0.14], "Ba3": [0.09, -0.09], "Ba5": [0.09, -0.09, 0.08], "Ba7": [0.01, -0.01]}, "spin_polarisation_at_fermi_level_percent": 2, "with_spin_orbit": {"net_spin_moment_μB_per_formula_unit": 0.4}, "without_it_on_the_same_k_points": {"net_spin_moment_μB_per_formula_unit": 0.31}, "list_of_orders": [{"order": "weak moments", "energy_meV_per_magnetic_atom": -12.9}, {"order": "parallel spins on Ba5 with Ba1 and the smaller Ba5 opposed", "energy_meV_per_magnetic_atom": -6.4}, {"order": "spins opposed in all of the Ba2–Ba5 pairs at 4.50 Å, none of the Ba1–Ba5 pairs at 4.55 Å, all of the Ba2–Ba5 pairs at 4.68 Å, all of the Ba1–Ba2 pairs at 6.80 Å and none of the Ba1–Ba1 pairs at 12.12 Å", "energy_meV_per_magnetic_atom": 0}]}, "ground_state": {"method": "r²SCAN", "program": "dft", "energy_above_hull_meV_per_atom": 73}, "notes_on_the_results": {"notes": ["A second start reached a lower form with another magnetic state, so the kind of order isn't decided.", "By their coarse meshes of k-points, the list's energies can be several meV off.", "Started from a learned potential's guess instead, DFT relaxes the crystal into another form, with space group Cm and 63.97 Å³ per atom, which is 26 meV per atom lower, and which the energy above the hull doesn't count. That form is ferromagnetic, with moments of up to 0.34 μB within atomic spheres.", "Spins are parallel out to 4.43 Å, and opposed in half of the Ba1–Ba5 pairs at 4.55 Å and in none at 4.63 Å.", "This is the lowest state found from 13 collinear starts. The list's distances and energies, per magnetic atom, are from rougher runs with fewer k-points, on the structure relaxed from parallel spins. With the full k-points, the best other state whose large spins aren't parallel (spins opposed in all of the Ba2–Ba5 pairs at 4.50 Å, none of Ba1–Ba5 at 4.55 Å, all of Ba2–Ba5 at 4.68 Å, all of Ba1–Ba2 at 6.80 Å and none of Ba1–Ba1 at 12.12 Å) lies 11.7 meV per magnetic atom higher. Relaxing the crystal in its magnetic order failed or led to another order, so its structure is not its own minimum. The list leaves out further states, from +3.3 up. The atoms that count as magnetic here are 2/7 of the Ba."]}}